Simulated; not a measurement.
{"formula": "BaGaSnH", "space_group": "P3m1", "property": "point defect", "of": {"defect": "Sn on Ga's site"}, "method": {"name": "DD-RSH-CAM supercell at one k-point, with the atoms held where r²SCAN left them after a search in PBEsol, and corrected for its size", "program": "VASP 6.6.1, with our DFT code for the band gap and the permittivities, our DFT code for the step to the valence-band top, and pydefect 0.10.1 for the correction", "known_error": "This sort of defect wasn't checked systematically, but donors' levels deeper than 0.1 eV were 0.4 eV from measured ones on average, and anion vacancies' 0.2 eV. Any check of this hybrid's levels against measurement, here or in the notes, used r²SCAN's step from the supercell's highest filled level to the valence-band top. None was repeated with the hybrid's own step, which is used here. That step is calculated in our DFT code, and is taken to be the same in VASP."}, "notes": ["Only the nearest neighbours are listed, so longer bonds may be left out.", "The remaining notes are on the crystal's structure and ground state.", "With spin–orbit coupling a gap in r²SCAN is usually too narrow, so it needn't be nearer the real one than the gap without."], "values": {"host_band_gap_eV": 0.82, "stable_charges": [1, -1], "transition_levels": [{"charges": "+1/-1", "above_valence_band_eV": 0.66, "below_conduction_band_eV": 0.16}]}, "structure": {"cell": {"a": 4.561, "c": 5.387}, "sites": [["Ba", "1a", 0, 0, 0], ["Ga", "1b", "1/3", "2/3", 0.4172], ["Sn", "1c", "2/3", "1/3", 0.5419], ["H", "1b", "1/3", "2/3", 0.0985]], "relaxed_in": "r²SCAN", "starting_structure": "a calculated one from the Materials Project"}, "ground_state": {"method": "r²SCAN", "program": "our DFT code", "energy_above_hull_meV_per_atom": 0, "magnetic_order": "none"}, "notes_on_the_results": {"notes": ["Charges from +1 to −1 were calculated, in a supercell of 48 atoms whose images lie 10.6 Å apart. There, at one mean-value k-point, away from Γ, VASP relaxed eleven defect structures with PBEsol, and then, with r²SCAN, the best at each charge that the defect held. A relaxation stops, often at its first step in the second functional, once it is predicted to gain under 4 meV more in the first or 8 meV in the second, and that gain is counted. One that runs out of steps may have up to 50 meV left. The size correction (after Kumagai and Oba) uses a static permittivity of 16 to 22 by axis. Across a direct gap of only 0.55 eV that permittivity may be too large, and so the correction too small.", "VASP then ran DD-RSH-CAM on three of the defect's structures and on the perfect cell, with the atoms held. Those are the states that were stable in r²SCAN or might become so, and the hybrid hasn't tested any other charge. The valence-band top is the perfect cell's highest level, moved by DD-RSH-CAM's own step from its k-point to the true top, and the gap of 0.8 eV is DD-RSH-CAM's by our DFT code. These values leave out spin–orbit coupling, which narrows the ground state's gap by 0.13 eV. The step from the perfect cell's highest filled level to the valence-band top is 0.60 eV, by two DD-RSH-CAM runs in our DFT code on r²SCAN's structures: the perfect supercell at its one k-point, and the crystal's own cell on a k-mesh. Having only one k-point shifts that level, usually downwards through the exact exchange, and counting the step from it cancels that error. DD-RSH-CAM's share of exact exchange falls from 100% at short range to 6% at long range, which is the inverse of the crystal's electronic permittivity, and is half way between at 0.4 Å.", "As the Fermi level rises through the gap, the defect's charge goes from +1 to −1. (+1/−1) lies 0.66 eV above the valence-band top and 0.16 eV below the conduction-band bottom. It takes more than one electron at once (negative U), and there the charge 0 lies 0.16 eV higher by a hydrogen-like estimate.", "Counting from the valence-band top, the study from r²SCAN's energies, in HSE06's gap of 0.8 eV, has (+1/−1) at 0.74 eV. That puts (+1/−1) 0.08 eV below HSE06's conduction-band bottom.", "At a charge of +1, it has 1 H at 1.89 Å, where Ga had 1 H at 1.72 Å. At a charge of −1, it has 3 Sn at 2.87 Å, 1 H at 3.18 Å and 3 Ba at 3.42 to 3.46 Å, where Ga had 1 H at 1.72 Å, 3 Sn at 2.72 Å and 3 Ba at 3.46 Å, and one H atom has moved 1.4 Å away from the defect's site.", "The remaining notes are on the crystal's structure and ground state.", "At its size, the gap in r²SCAN is typically 20 to 40% too narrow, by our tests, and can be under half the real one."]}, "run_times": {"this_property": ["Our DFT code, r²SCAN DFPT permittivity and Born charges with their ground state (4 atoms, 448 k-points, 1,183-point k-mesh for the density and further k-points of its own for the field's response): 24 s on 16 vCPUs (AMD EPYC).", "Our DFT code, RPA@r²SCAN dielectric matrix at one q-point with its ground state (4 atoms, 9 k-points, 871 empty bands, 150 eV screening cutoff): 53 s on 4 vCPUs (Intel Xeon).", "Our DFT code, DD-RSH-CAM single point (4 atoms, 144 k-points): 34 s on 16 vCPUs (Intel Xeon).", "Our DFT code, r²SCAN single point (4 atoms, 5×5×5 k-mesh): 6 s on 4 vCPUs (Intel Xeon).", "Our DFT code, HSE06 single point (4 atoms, 144 k-points): 18 s on 16 vCPUs (Intel Xeon).", "Our DFT code, r²SCAN single point with band energies (4 atoms, 243 k-points, bands at 4 k-points): 8 s on 4 vCPUs (Intel Xeon).", "Our DFT code, r²SCAN DFPT Γ-point phonons, permittivity and Born charges with their ground state (4 atoms, 448 k-points, 1,183-point k-mesh for the density and further k-points of its own for the field's response): 34 s on 16 vCPUs (AMD EPYC).", "pydefect, finite-size charge corrections, 12 runs: 2 to 3 s each on 4 vCPUs, summing to 28 s.", "Our DFT code, DD-RSH-CAM single point of the perfect supercell for the step to the valence-band top (48 atoms, 1 k-point): 24 s on 16 vCPUs (Intel Xeon).", "Our DFT code, DD-RSH-CAM single point with band edges for the step to the valence-band top (4 atoms, 245 k-points): 34 s on 16 vCPUs (Intel Xeon).", "Its runs, timed or not, include those on the perfect crystal, and the semilocal search for the defect's structures."]}}